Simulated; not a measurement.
{"series": "The resistivity of foreign atoms between the sites of TiAl", "what_changes": "the foreign element", "about": "These values are gathered from the members' own records, and the series may have further members that aren't given here. A pair of members is compared in the methods that have both. The methods disagree on it if two put it in opposite orders, each by more than any stated margin, and it's otherwise too close to tell if one is within that margin. Signs are counted likewise. A percentage is null where the mean size is within the margin. Agreement between methods doesn't show that they're right.", "quantities": [{"quantity": "the added resistivity in the dilute limit, in µΩ·cm per at.%, as a mean over directions", "methods_and_checks": ["The cold residual resistivity of a lone relaxed defect, by plane-wave PAW DFT, with no spin–orbit coupling. This method passed its lab check on elemental metals. The main method differed from the measured residual resistivities of 67 solutes and vacancies, in 12 elemental metals, by 30% on average, where our limit for passing is 35%. The 6 vacancies were off by a factor of 1.6 on average (5 too high), and the 12 solutes in cobalt by a factor of 1.6 on average (11 too low). The worst was a magnetic solute, too low by a factor of 4.9 in r²SCAN, but within a quarter in three other functionals. The main method differed from 6 less certain values, among them Ru's only two, by a factor of 2.3 on average. We found no measurement for Rh, Ir or a compound."], "members": [{"member": "H"}, {"member": "C"}, {"member": "N"}, {"member": "O"}, {"member": "F"}, {"member": "Cl"}]}]}